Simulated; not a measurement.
{"formula": "SbTeSe4", "space_group": "P2/m", "property": "orbital make-up of the electronic states", "method": {"name": "r²SCAN+rVV10, with Löwdin's projections of the states", "program": "our DFT code", "known_error": "In our tests on 61 crystals, our DFT code and VASP agreed within 0.05 eV on a centre and 1 point on a share nine times in ten, but another choice of orbitals often changes a share by 10 to 60% of itself, and typically moves a centre by 0.1 eV, or by 0.3 for an early metal's d and 0.7 for a metal's p."}, "notes": ["Our DFT code projects the states on free atoms' orbitals, made orthogonal by Löwdin's method, and our own script averages over energy, so counts and shares are approximate.", "A shell's centre is the mean energy of the middle 80% of its filled states, over all its element's atoms, and its marks are the means around their 10% and 90% points. Its count includes its share of the bonds, so a formally empty shell has one too.", "Energies are from the Fermi level, and states are counted down to −17 eV. A shell may have gaps between its marks, so its centre is a mean and needn't be a level. Weight in a distant band can pull a mark far out, and the centre too.", "Densities of states are of both spins, and are converged to about 5%, except beside narrow peaks and in dips. Those at the Fermi level are averaged over about 0.1 eV, so beside a steep edge they take in its tail.", "The rest of the states lies in shells that aren't named, such as most elements' outer s, or in no orbital, as between the atoms.", "These states are calculated without spin–orbit coupling, which would split Sb 5p, Se 4p and Te 5p."], "values": {"filled_shells": {"Sb 5s": {"electrons_per_atom": 1.8, "centre_eV": -9.14, "lower_mark_eV": -13.8, "upper_mark_eV": -2.2}, "Sb 5p": {"electrons_per_atom": 2.5, "centre_eV": null, "lower_mark_eV": null, "upper_mark_eV": -2.6}, "Te 5s": {"electrons_per_atom": 2.0, "centre_eV": -11.76, "lower_mark_eV": -15.2, "upper_mark_eV": -3.3}, "Te 5p": {"electrons_per_atom": 3.2, "centre_eV": null, "lower_mark_eV": null, "upper_mark_eV": -3.0}, "Se 4p": {"electrons_per_atom": 4.4, "centre_eV": -2.82, "lower_mark_eV": -6.1, "upper_mark_eV": -0.9}}, "states_at_the_fermi_level_per_eV_per_atom": 0.38, "mean_states_per_eV_per_atom_in_ranges_from_the_fermi_level": {"−1.5 to 0 eV": 0.54, "−0.3 to 0 eV": 0.28, "0 to 0.3 eV": 0.49, "0 to 1.5 eV": 0.22}, "shares_at_the_fermi_level_percent": {"Se 4p": 75, "Sb 5s": 17, "Te 5p": 3, "Te 5s": 1, "Sb 5p": 1, "the rest": 3}, "states_at_the_fermi_level_per_eV_per_atom_of_its_element": {"Sb 5s": 0.39, "Sb 5p": 0.031, "Te 5s": 0.033, "Te 5p": 0.066, "Se 4p": 0.43}}, "structure": {"cell": {"a": 6.763, "b": 3.866, "c": 6.637, "beta": 110.94}, "sites": [["Sb", "1a", 0, 0, 0], ["Te", "1e", 0.5, 0.5, 0], ["Se", "2m", 0.2365, 0, 0.7294], ["Se", "2n", 0.2613, 0.5, 0.2702]], "relaxed_in": "r²SCAN+rVV10", "starting_structure": "a calculated one from the Alexandria database"}, "ground_state": {"method": "r²SCAN+rVV10", "program": "our DFT code", "energy_above_hull_meV_per_atom": 39, "magnetic_order": "none"}, "notes_on_the_results": {"notes": ["Part of Sb 5p lies far down, among the s bands, which pull its lower mark down to −12.9 eV, and can pull its centre too, which comes out at −4.98 eV, so neither is given as a value.", "Part of Te 5p lies far down, among the s bands, which pull its lower mark down to −10.8 eV, and can pull its centre too, which comes out at −5.14 eV, so neither is given as a value.", "Within 1.5 eV of the Fermi level the density of states, per eV and atom and averaged over about 0.1 eV, is highest (1.03) at the lower end of that range. Within 1.5 eV of the Fermi level it is lowest (0.003) at +0.60 eV."]}, "run_times": {"this_property": ["Our DFT code, r²SCAN+rVV10 single point with density of states (6 atoms, 324 k-points, 2,057-point k-mesh for the density of states): 22 s on 16 vCPUs (AMD EPYC)."]}}